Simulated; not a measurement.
{"material": "amorphous SiO₂/largely crystalline HfO₂ with an oxide layer of 75% Pb and 25% Sc", "family": "dipole layers between amorphous silica and largely crystalline hafnia", "design": {"dopant": "Sc", "codopant": "Pb", "share": 75}, "added_cations_1e14_per_cm2": {"Pb": 5.44, "Sc": 1.81}, "method": "Learned potentials made this structure. NEP89 quenched the two films, and PET-MAD relaxed them, and then, with every mass set to 25 u, melted the middle of the stack at 5000 K, held it at 3200 K for 4.5 ps, cooled it to 1400 K in 9 ps and then to 100 K, and relaxed it. r²SCAN at 500 eV (PAW, Γ point, dipole correction) then relaxed it for up to 12 steps, towards 0.12 eV/Å. Atoms tagged 0 stayed where the potentials put them, and those tagged 2 moved as one body. The undoped stacks' and crystalline oxides' values were calculated beforehand in the DFT code, with the same PAW files. A threshold shift is the vacuum step of a blank, which is the same stack with a layer of HfO₂, less this stack's.", "check_against_measurements": "This method missed its check: for six elements, differences between mean shifts were 0.32 V off, where 0.25 was allowed and predicting no change gives 0.44. That supports a large change's direction, and not its size. The other quantities are unchecked. No measured shift was compared for Pb. Measured with Sc alone, in other stacks: −0.05 V for a whole film of its oxide, with fixed charge taken out (Adachi et al., ECS Transactions 11(4), 157, 2007).", "limits": "There is no silicon channel, gate metal or fixed charge, and the layer was put at the interface by hand. The potentials have no explicit long-range electrostatics. PET-MAD's energies favour large dipoles more than r²SCAN's do, so it probably exaggerates differences between layers. The slab's free faces can set its gap. The melt's height is fixed by an assumed volume for each oxide, which the added thickness mostly repeats.", "note": "This is one small glass. Its step scatters from glass to glass by 0.6 to 1.2 V, depending on the layer, so only the mean of many is a prediction. A state's shares are as the DFT code divides it among the atoms, and another division would give other shares.", "zero_of_the_shifts": "The blank only adds HfO₂ to HfO₂, which should shift nothing, yet its vacuum step lies 0.26 ± 0.05 V from that of the stack with no layer, for an unknown cause. So the zero of these shifts is unsure by about that much, and those from the blank were mostly more negative than the measured ones.", "threshold_shift_of_all_cells_V": {"mean": -0.781, "standard_error": 0.069, "cells": 127, "mean_from_the_stack_with_no_layer": -0.507}, "r2SCAN": {"vacuum_step_hafnia_less_silica_eV": -0.928, "slab_gap_eV": 3.506, "highest_filled_state_shares": {"O": 0.75, "Si": 0.03, "Hf": 0.01, "Pb": 0.2, "Sc": 0.0}, "lowest_empty_state_shares": {"O": 0.4, "Si": 0.01, "Hf": 0.06, "Pb": 0.53, "Sc": 0.01}, "threshold_shift_V": -0.698, "largest_force_left_eV_per_angstrom": 0.091, "dopants": {"Pb": {"effective_coordination_number": 3.78, "oxygen_bond_angstrom": 2.393, "share_of_its_oxygens_on_Si": 0.33, "share_of_its_oxygens_on_Hf": 0.78}, "Sc": {"effective_coordination_number": 4.59, "oxygen_bond_angstrom": 2.041, "share_of_its_oxygens_on_Si": 0.2, "share_of_its_oxygens_on_Hf": 0.9}}, "Si_O_Si_bridges": 44, "oxygens_on_one_Si": 8, "O_O_bonds": 0}, "structure_from_the_learned_potentials": {"cell_angstrom": [10.5, 10.5, 30.0], "elements": "O Si O O O O O O O O O O O Si Si Si O O Si Si O O O O Si Si O Si Si O Si O Si O O O O Si O Si Si O O O Si O O O O O Si O O O O O O O Si O Si O Si O O Si Si Si Si O O O O Hf O O O Hf O O O Hf O O Hf O O Hf Hf O O Hf O O O O Hf O O O O Hf Hf O Hf O Hf Hf O Hf O O O Hf O O Hf O O Hf O O O Hf Hf O Hf O O O O Hf Hf O O Hf O O O O O Hf O O O Pb O Pb Pb Sc O O Pb Pb O O O O Sc Pb O", "tags": "10011000111011110011001000001110011011000111110101101001111000011100110012112122211122112221111112212122222121121222112122112111221221122111222111111111111111111", "positions_angstrom": [[5.761, 7.213, 12.781], [8.002, 7.991, 6.356], [7.133, 3.147, 7.727], [8.069, 6.406, 9.62], [1.957, 4.689, 11.202], [8.863, 3.274, 5.82], [6.727, 7.056, 5.97], [1.797, 2.548, 8.806], [7.695, 8.909, 12.851], [3.852, 6.28, 11.198], [4.152, 3.896, 10.079], [3.029, 1.208, 6.892], [10.348, 9.664, 12.382], [6.169, 8.614, 13.484], [9.972, 3.102, 12.215], [2.254, 7.227, 14.491], [7.755, 9.486, 5.695], [6.931, 1.698, 5.471], [5.206, 5.904, 12.016], [3.455, 9.424, 12.517], [6.109, 5.636, 8.103], [7.339, 0.576, 7.831], [10.262, 3.17, 10.625], [2.779, 5.827, 8.708], [5.842, 5.8, 6.516], [6.678, 1.872, 8.598], [9.803, 2.257, 8.275], [6.895, 0.259, 6.272], [4.862, 9.165, 9.828], [0.236, 4.325, 13.013], [1.763, 4.864, 12.812], [10.271, 7.116, 8.488], [10.006, 3.238, 6.957], [2.347, 0.163, 12.356], [5.137, 4.696, 13.077], [5.298, 10.439, 6.274], [6.244, 5.484, 10.857], [6.804, 0.926, 11.165], [10.113, 4.796, 7.403], [2.876, 5.554, 7.108], [8.895, 7.682, 9.146], [7.028, 2.129, 10.114], [8.477, 3.472, 12.638], [5.943, 10.247, 10.426], [8.828, 9.46, 11.805], [0.23, 1.731, 12.733], [8.03, 8.326, 7.941], [1.693, 6.411, 13.207], [1.516, 6.285, 6.523], [4.974, 9.683, 13.08], [0.787, 0.429, 11.914], [4.183, 9.732, 8.44], [8.324, 0.446, 11.452], [0.881, 2.665, 6.308], [4.234, 6.1, 6.385], [9.039, 8.611, 10.453], [2.756, 8.593, 13.728], [3.693, 8.984, 10.964], [3.184, 5.15, 10.174], [3.01, 3.944, 6.915], [10.464, 6.344, 7.064], [6.355, 4.455, 5.7], [4.367, 0.51, 7.478], [2.727, 4.069, 13.834], [0.639, 0.757, 10.319], [6.462, 6.332, 9.505], [2.219, 2.569, 7.226], [7.271, 3.165, 6.115], [0.369, 2.171, 9.508], [5.677, 7.778, 9.588], [9.401, 7.14, 6.058], [5.075, 1.674, 8.38], [1.728, 7.629, 18.531], [9.136, 10.13, 24.102], [5.694, 4.559, 19.472], [6.43, 9.676, 19.756], [5.635, 8.667, 22.708], [9.057, 6.325, 20.296], [2.136, 0.89, 22.522], [2.136, 3.415, 22.71], [7.386, 0.924, 24.477], [4.404, 4.472, 15.128], [1.316, 9.586, 16.827], [5.968, 5.569, 15.851], [7.385, 7.548, 22.998], [3.884, 6.174, 24.469], [9.984, 1.348, 15.97], [3.947, 3.612, 19.045], [2.136, 10.132, 24.103], [3.887, 8.982, 24.529], [9.134, 0.884, 22.519], [7.794, 5.708, 16.921], [5.555, 2.015, 18.716], [7.813, 3.842, 17.445], [0.37, 2.049, 20.826], [7.418, 7.317, 20.744], [7.232, 3.328, 19.308], [3.886, 0.924, 24.473], [2.136, 8.665, 22.711], [8.852, 5.936, 15.334], [5.636, 6.141, 22.516], [2.223, 6.709, 20.268], [3.885, 2.299, 23.002], [9.135, 3.41, 22.713], [5.636, 4.883, 24.098], [7.382, 3.734, 24.528], [3.884, 7.55, 23.0], [8.649, 0.537, 17.078], [7.384, 8.982, 24.525], [2.811, 9.551, 18.218], [2.32, 2.305, 18.791], [0.387, 3.731, 24.528], [7.178, 2.011, 20.873], [5.636, 10.133, 24.102], [9.137, 8.661, 22.71], [0.383, 6.172, 24.478], [5.531, 0.816, 20.398], [3.991, 7.493, 20.744], [9.139, 6.134, 22.517], [2.174, 1.157, 20.403], [2.13, 6.138, 22.519], [3.886, 3.733, 24.528], [4.358, 8.229, 18.027], [0.197, 7.916, 17.207], [0.385, 7.545, 23.003], [3.963, 2.289, 20.865], [5.744, 7.86, 19.588], [1.005, 7.342, 15.49], [0.386, 8.981, 24.529], [7.385, 6.175, 24.469], [3.781, 10.367, 19.882], [2.135, 4.882, 24.101], [7.384, 2.297, 23.003], [0.318, 7.182, 20.852], [4.033, 3.684, 17.013], [0.386, 2.296, 23.002], [5.635, 3.416, 22.708], [9.418, 6.486, 18.248], [9.168, 9.17, 17.39], [8.747, 4.424, 20.089], [5.638, 0.89, 22.521], [9.136, 4.882, 24.102], [0.383, 0.922, 24.473], [2.567, 4.953, 19.599], [8.83, 1.625, 18.746], [1.572, 0.804, 15.458], [3.551, 6.549, 15.242], [7.338, 2.133, 14.287], [0.12, 3.228, 18.789], [5.063, 1.656, 16.715], [6.119, 1.535, 12.458], [6.841, 0.8, 16.372], [9.42, 0.018, 20.368], [8.769, 5.807, 13.199], [3.616, 0.365, 16.913], [5.203, 2.655, 14.923], [6.62, 7.08, 17.926], [1.248, 10.16, 19.534], [5.219, 7.418, 16.363], [4.115, 2.706, 11.988], [6.223, 8.484, 15.066]]}, "structure_after_r2SCAN": {"cell_angstrom": [10.5, 10.5, 30.0], "elements": "O Si O O O O O O O O O O O Si Si Si O O Si Si O O O O Si Si O Si Si O Si O Si O O O O Si O Si Si O O O Si O O O O O Si O O O O O O O Si O Si O Si O O Si Si Si Si O O O O Hf O O O Hf O O O Hf O O Hf O O Hf Hf O O Hf O O O O Hf O O O O Hf Hf O Hf O Hf Hf O Hf O O O Hf O O Hf O O Hf O O O Hf Hf O Hf O O O O Hf Hf O O Hf O O O O O Hf O O O Pb O Pb Pb Sc O O Pb Pb O O O O Sc Pb O", "tags": "10011000111011110011001000001110011011000111110101101001111000011100110012112122211122112221111112212122222121121222112122112111221221122111222111111111111111111", "positions_angstrom": [[5.686, 7.157, 12.739], [8.002, 7.991, 6.356], [7.133, 3.147, 7.727], [8.047, 6.424, 9.648], [1.709, 4.789, 10.96], [8.863, 3.274, 5.82], [6.727, 7.056, 5.97], [1.797, 2.548, 8.806], [7.62, 8.839, 12.832], [3.745, 6.215, 11.237], [4.044, 3.856, 10.136], [3.029, 1.208, 6.892], [10.285, 9.65, 12.389], [6.074, 8.566, 13.439], [9.845, 3.038, 12.155], [1.918, 7.25, 14.272], [7.755, 9.486, 5.695], [6.931, 1.698, 5.471], [5.127, 5.834, 11.993], [3.365, 9.404, 12.456], [6.109, 5.636, 8.103], [7.339, 0.576, 7.831], [10.218, 3.118, 10.59], [2.779, 5.827, 8.708], [5.842, 5.8, 6.516], [6.678, 1.872, 8.598], [9.803, 2.257, 8.275], [6.895, 0.259, 6.272], [4.836, 9.167, 9.832], [0.038, 4.342, 12.886], [1.51, 4.954, 12.551], [10.271, 7.116, 8.488], [10.006, 3.238, 6.957], [2.278, 0.16, 12.312], [5.081, 4.622, 13.046], [5.298, 10.439, 6.274], [6.175, 5.455, 10.826], [6.75, 0.941, 11.202], [10.113, 4.796, 7.403], [2.876, 5.554, 7.108], [8.895, 7.682, 9.146], [7.012, 2.11, 10.119], [8.336, 3.35, 12.512], [5.892, 10.251, 10.456], [8.761, 9.438, 11.815], [0.168, 1.713, 12.697], [8.03, 8.326, 7.941], [1.381, 6.499, 12.94], [1.516, 6.285, 6.523], [4.88, 9.634, 13.027], [0.717, 0.402, 11.884], [4.183, 9.732, 8.44], [8.258, 0.424, 11.491], [0.881, 2.665, 6.308], [4.234, 6.1, 6.385], [9.018, 8.626, 10.442], [2.615, 8.571, 13.62], [3.619, 8.963, 10.909], [3.103, 5.124, 10.154], [3.01, 3.944, 6.915], [10.464, 6.344, 7.064], [6.355, 4.455, 5.7], [4.367, 0.51, 7.478], [2.514, 4.164, 13.519], [0.593, 0.716, 10.285], [6.439, 6.338, 9.507], [2.219, 2.569, 7.226], [7.271, 3.165, 6.115], [0.367, 2.143, 9.491], [5.648, 7.776, 9.596], [9.401, 7.14, 6.058], [5.075, 1.674, 8.38], [1.186, 7.57, 18.215], [8.536, 10.093, 23.78], [5.086, 4.484, 19.144], [5.858, 9.641, 19.479], [5.036, 8.629, 22.386], [8.472, 6.292, 20.016], [1.536, 0.852, 22.2], [1.537, 3.378, 22.388], [6.787, 0.886, 24.156], [3.986, 4.466, 14.961], [0.72, 9.63, 16.613], [5.536, 5.55, 15.688], [6.785, 7.511, 22.676], [3.285, 6.137, 24.148], [9.359, 1.357, 15.647], [3.35, 3.524, 18.741], [1.537, 10.094, 23.781], [3.287, 8.945, 24.208], [8.534, 0.847, 22.197], [7.356, 5.742, 16.691], [4.992, 1.939, 18.381], [7.337, 3.859, 17.159], [-0.222, 2.025, 20.493], [6.848, 7.296, 20.474], [6.639, 3.277, 18.972], [3.287, 0.887, 24.151], [1.537, 8.628, 22.389], [8.504, 5.98, 15.156], [5.037, 6.104, 22.195], [1.624, 6.619, 19.957], [3.286, 2.262, 22.681], [8.536, 3.372, 22.392], [5.036, 4.846, 23.777], [6.783, 3.697, 24.206], [3.285, 7.513, 22.678], [8.082, 0.451, 16.734], [6.785, 8.945, 24.203], [2.267, 9.451, 17.958], [1.728, 2.168, 18.388], [-0.212, 3.694, 24.206], [6.59, 1.98, 20.545], [5.037, 10.096, 23.78], [8.538, 8.624, 22.388], [-0.216, 6.135, 24.156], [4.942, 0.777, 20.086], [3.369, 7.434, 20.439], [8.54, 6.096, 22.195], [1.56, 1.099, 20.074], [1.531, 6.101, 22.198], [3.287, 3.696, 24.206], [3.822, 8.128, 17.785], [-0.336, 7.883, 16.863], [-0.214, 7.507, 22.682], [3.35, 2.247, 20.528], [5.17, 7.815, 19.356], [0.62, 7.401, 15.189], [-0.213, 8.944, 24.208], [6.786, 6.138, 24.148], [3.195, 10.308, 19.59], [1.536, 4.845, 23.779], [6.785, 2.26, 22.682], [-0.262, 7.13, 20.54], [3.489, 3.616, 16.738], [-0.213, 2.259, 22.68], [5.036, 3.379, 22.386], [8.932, 6.477, 17.996], [8.592, 9.074, 16.982], [8.129, 4.401, 19.773], [5.039, 0.853, 22.199], [8.536, 4.844, 23.78], [-0.216, 0.884, 24.152], [1.958, 4.86, 19.279], [8.227, 1.553, 18.4], [1.055, 0.976, 15.432], [3.132, 6.497, 15.077], [6.951, 2.612, 14.324], [-0.503, 3.201, 18.473], [4.513, 1.539, 16.376], [6.052, 1.539, 12.49], [6.352, 0.858, 15.947], [8.798, -0.04, 20.046], [8.541, 5.771, 12.994], [3.186, 0.141, 16.611], [4.588, 2.585, 14.644], [6.132, 7.057, 17.747], [0.652, 10.063, 19.284], [4.798, 7.409, 16.166], [3.973, 2.596, 12.028], [6.055, 8.413, 15.018]]}, "run_times": ["melt and quench of 2 cells with the learned potential PET-MAD, 64 runs (161 atoms): 2,574 to 8,389 s each on 4 vCPUs (AMD EPYC, Intel Xeon).", "r²SCAN relaxation, 128 runs (161 atoms): 114 to 1,259 s each on 16 vCPUs (AMD EPYC, Intel Xeon).", "HSE06 single point, 4 runs (161 atoms): 429 to 962 s each on 16 vCPUs (AMD EPYC, Intel Xeon)."]}